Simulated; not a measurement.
{"formula": "IrBi2", "space_group": "P2_1/c", "property": "Seebeck coefficient against doping and temperature", "of": {"carriers": "holes"}, "method": {"name": "Boltzmann equation at a constant relaxation time, on r²SCAN's bands with spin–orbit coupling and without rVV10", "program": "The DFT code and BoltzTraP2 26.3.1", "known_error": "In our tests on six undoped semimetals at 300 K, it had the wrong sign in four, and missed the measured coefficients by 9 to 177 μV/K. In later tests with the DFT code on ScAs and WSi₂, whose bands overlap by over 1 eV, it had the right signs, and missed their small coefficients by up to 7 μV/K. In our tests on 18 doped crystals with gaps under 1 eV in r²SCAN, it missed 76 measured coefficients by 24 μV/K in the median, and nine in ten by under 100."}, "notes": ["BoltzTraP2 interpolated the bands from 707 k-points that symmetry leaves distinct, and misses further points near the edges by about 2 meV.", "In an intermetallic compound of a transition metal, HSE06 can make the gap far too wide.", "Each mass is that of one parabolic band with as many holes and the same conductivity or Seebeck coefficient. Those are of the holes alone, and count the undoped crystal's own among them.", "The values without an axis are for grains of all orientations side by side. In so low a symmetry the axes are the conductivity's principal ones, which are found anew at each doping and temperature.", "While one sign of carrier conducts, the coefficient depends on how the relaxation time changes with energy, and not on its length. The second set of values has scattering in proportion to the density of states, which in doped crystals missed measurements by more, nearly always falling short, and sometimes had the wrong sign. Among undoped semimetals it had the measured sign in CoSi, NbP, NbAs, TaAs and ScAs, but on r²SCAN's bands not in Fe₂VAl.", "Doping only moves the Fermi level in the static crystal's bands, which is crude at 10²¹ per cm³. Phonon drag and polarons are left out, and whether the crystal can be so doped or so heated isn't calculated."], "caution": "Some of these results are doubtful; see the notes after them.", "structure": {"cell": {"a": 6.91, "b": 6.814, "c": 6.995, "beta": 115.94}, "sites": [["Ir", "4e", 0.228, 0.0014, 0.2105], ["Bi", "4e", 0.1541, 0.6396, 0.325], ["Bi", "4e", 0.3537, 0.1388, 0.622]], "relaxed_in": "r²SCAN+rVV10", "starting_structure": "a calculated one from the Materials Project"}, "values": {"net_doping_per_cm3": [1e+18, 1e+19, 1e+20, 1e+21], "seebeck_coefficient_microvolt_per_K": {"300 K": [28, 51, 117, 61], "600 K": [15, 31, 130, 101], "900 K": [-8, -1, 62, 124]}, "seebeck_coefficient_with_scattering_by_density_of_states_microvolt_per_K": {"300 K": [-61, -59, 7, 5], "600 K": [-47, -48, -42, 8], "900 K": [-35, -36, -39, -6]}, "seebeck_coefficient_by_axis_microvolt_per_K": {"best conducting": {"300 K": [71, 99, 120, 42], "600 K": [-31, -17, 150, 82], "900 K": [-46, -40, 91, 112]}, "second": {"300 K": [-13, 9, 111, 67], "600 K": [55, 73, 100, 103], "900 K": [18, 26, 21, 120]}, "third": {"300 K": [20, 22, 116, 89], "600 K": [37, 45, 136, 135], "900 K": [26, 31, 82, 154]}}, "conductivity_over_relaxation_time_1e18_per_ohm_m_s": {"300 K": [3.1, 3.3, 6.9, 48], "600 K": [6.4, 6.4, 8.3, 42], "900 K": [12, 12, 13, 36]}, "conductivity_over_relaxation_time_by_axis_1e18_per_ohm_m_s": {"best conducting": {"300 K": [4.0, 4.4, 12, 63], "600 K": [8.1, 8.0, 12, 54], "900 K": [15, 15, 15, 46]}, "second": {"300 K": [3.8, 3.8, 6.4, 52], "600 K": [7.7, 7.9, 9.0, 44], "900 K": [14, 14, 15, 38]}, "third": {"300 K": [1.6, 1.6, 2.6, 28], "600 K": [3.3, 3.3, 4.2, 27], "900 K": [6.7, 6.8, 7.3, 25]}}, "undoped_seebeck_coefficient_microvolt_per_K": {"300 K": 25, "600 K": 14, "900 K": -9}, "undoped_seebeck_coefficient_with_scattering_by_density_of_states_microvolt_per_K": {"300 K": -61, "600 K": -47, "900 K": -35}, "undoped_seebeck_coefficient_by_axis_microvolt_per_K": {"best conducting": {"300 K": 68, "600 K": -33, "900 K": -47}, "second": {"300 K": -16, "600 K": 53, "900 K": 17}, "third": {"300 K": 19, "600 K": 37, "900 K": 25}}, "undoped_conductivity_over_relaxation_time_1e18_per_ohm_m_s": {"300 K": 3.1, "600 K": 6.4, "900 K": 12}, "undoped_conductivity_over_relaxation_time_by_axis_1e18_per_ohm_m_s": {"best conducting": {"300 K": 3.9, "600 K": 8.1, "900 K": 15}, "second": {"300 K": 3.8, "600 K": 7.7, "900 K": 14}, "third": {"300 K": 1.6, "600 K": 3.3, "900 K": 6.7}}, "undoped_carriers_of_each_sign_per_cm3": {"300 K": 1.8e+19, "600 K": 4.6e+19, "900 K": 1.1e+20}, "fermi_level_below_the_valence_band_top_eV": {"300 K": [0.01, 0.02, 0.08, 0.24], "600 K": [-0.01, -0.01, 0.05, 0.22], "900 K": [-0.03, -0.03, 0.01, 0.18]}, "conductivity_mass_in_electron_masses": {"300 K": [0.42, 0.43, 0.45, 0.59], "600 K": [0.51, 0.51, 0.52, 0.68], "900 K": [0.64, 0.64, 0.65, 0.8]}, "seebeck_mass_in_electron_masses": {"300 K": [0.95, 0.98, 1.2, 2.1], "600 K": [1.4, 1.4, 1.5, 1.9], "900 K": [1.6, 1.6, 1.7, 1.8]}, "highest_power_factor_over_relaxation_time_1e10_W_per_m_K2_s": {"300 K": 19, "600 K": 45, "900 K": 56}, "doping_at_that_power_factor_per_cm3": {"300 K": 7e+20, "600 K": 7e+20, "900 K": 1e+21}, "seebeck_coefficient_at_that_power_factor_microvolt_per_K": {"300 K": 73, "600 K": 120, "900 K": 124}, "with_a_coefficient_of_at_least_100_microvolt_per_K": {"highest_power_factor_over_relaxation_time_1e10_W_per_m_K2_s": {"300 K": 14}, "doping_at_that_power_factor_per_cm3": {"300 K": 2e+20}, "seebeck_coefficient_at_that_power_factor_microvolt_per_K": {"300 K": 100}}, "overlap_of_these_bands_eV": 0.09}, "ground_state": {"method": "r²SCAN+rVV10", "program": "dft", "energy_above_hull_meV_per_atom": 0, "magnetic_order": "none"}, "notes_on_the_results": {"notes": ["The undoped crystal's own electrons and holes change the coefficient by 10 μV/K or more up to 10²⁰ per cm³ at 300 K, up to 10²⁰ at 600 K and up to 10²¹ at 900 K, and the second set's often at heavier doping and lower temperature too. Those values, of which some even have their sign reversed, hang on the overlap, and on giving electrons and holes the same relaxation time. HSE06 gives these bands a gap of 0.07 eV.", "The bands have an overlap of 0.09 eV, against an overlap of 0.20 eV without spin–orbit coupling. A narrow gap or an overlap can change much with the method, and these results with it.", "Within 0.3 eV of their top, the valence bands have maxima at a point near k = (0.37, 0, 0.27) (2 valleys), at a point near k = (0.22, 0, −0.42) (2 valleys, 0.08 eV lower), at the zone-boundary point k = (0, 0.5, 0) (one valley, shared by 2 bands, 0.17 eV lower), at a point near k = (0.37, 0.5, −0.58) (2 valleys, 0.19 eV lower) and further off at other points. Here k is in the reciprocal axes of the conventional cell. Valleys with a barrier of under 15 meV between them count as one.", "If the real crystal has a gap, even HSE06 may leave it too narrow or closed, since the structure was relaxed without one, which can move the bonds that set it.", "The undoped values hang on the overlap, and the coefficient above all on the assumption that electrons and holes have the same relaxation time. At 300 and 600 K the two sets disagree even in its sign, so the bands alone don't settle it.", "The highest power factor is sought among the dopings of 10¹⁷ to 10²¹ per cm³ that give the coefficient the carriers' own sign, and leave the Fermi level within 0.5 eV of the overlap. At 900 K it is still rising at one of those limits. At 300 K its coefficient is under 100 μV/K in size, so the carriers' own conduction of heat would leave a poor thermoelectric.", "The remaining notes are on the crystal's structure and ground state.", "The ground state's bands, in r²SCAN+rVV10, touch or overlap only slightly, and that functional can close a real gap.", "Spin–orbit coupling takes the ground state's density of states at the Fermi level from 0.07 to 0.05 per eV per atom."]}, "run_times": {"this_property": ["r²SCAN single point, 2 runs (12 atoms): 9 s (36 k-points) and 25 s (128 k-points) on 4 vCPUs (AMD EPYC).", "r²SCAN single point (12 atoms, 300 k-points): 17 s on 16 vCPUs (AMD EPYC).", "r²SCAN single point with band energies, 3 runs (12 atoms, 144 k-points): from 13 s (bands at 45 k-points) to 14 s (bands at 224 k-points) on 16 vCPUs (AMD EPYC), summing to 40 s.", "r²SCAN+SOC single point with band energies, 6 runs (12 atoms, 180 k-points): from 43 s (bands at 46 k-points) to 1.7 min (bands at 191 k-points) on 16 vCPUs (AMD EPYC), summing to 7.3 min.", "BoltzTraP2, band interpolation and Boltzmann transport (12 atoms, 10 bands, 707 irreducible k-points): 21 s on 4 vCPUs (AMD EPYC).", "BoltzTraP2, band interpolation and search for valleys (12 atoms, 10 bands, 707 irreducible k-points): 16 s on 4 vCPUs (AMD EPYC).", "Together these used 2.3 vCPU-hours."]}}